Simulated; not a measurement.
{"formula": "Ag3Al", "space_group": "Imm2", "property": "relaxed structure and formation energy", "method": {"name": "r²SCAN", "program": "dft", "known_error": "On alloys and other crystals with few anions or none in our tests, it missed measured formation enthalpies by 0.05 eV per atom and volumes by 1.5% on average. Its competing phases and elements may have used any of our builds. Put on one zero, their energies agreed within 0.13 meV per atom in nine of ten, but about one magnetic run in fifty ended in another state."}, "notes": ["A learned potential took the relaxation's first steps, and DFT finished it. No distortion of lower symmetry was looked for, except any that an order of spins or orbitals brings, so the crystal may be unstable against one.", "The hull is built from a list of measured and predicted phases of these elements, in the same method. Most of those were relaxed by a learned potential and then loosely by DFT, which in a few left the potential's cell as it was.", "In our tests the cohesive energies of 22 transition metals missed by 0.4 eV per atom on average, and a compound carries its elements' errors in proportion.", "The states at the Fermi level are averaged over about 0.1 eV.", "A label such as Ag1 counts that element's sites, in the structure's order.", "The formation energy is relative to fcc Ag and fcc Al."], "values": {"formation_energy_eV_per_atom": -0.039, "energy_above_hull_meV_per_atom": 25, "cohesive_energy_eV_per_atom": 3.09, "band_gap_eV": 0.0, "states_at_fermi_level_per_eV_per_atom": 0.26, "unenhanced_sommerfeld_coefficient_mJ_per_K2_per_mol_of_atoms": 0.61, "density_g_per_cm3": 8.73, "volume_Å3_per_atom": 16.68, "magnetic_order": "none", "dimensions_of_bonding": 3, "is_polar": true, "nearest_neighbours_Å": {"Ag–Al": 2.74}, "neighbours": {"Ag1": "4 Al (2 at 2.79 and 2 at 2.87 Å) and 8 Ag (6 at 2.90 and 2 at 2.98 Å) [anticuboctahedron]", "Ag2": "3 Al (2 at 2.74 and 1 at 3.03 Å) and 9 Ag (4 at 2.84, 3 at 2.90 and 2 at 2.98 Å) [anticuboctahedron]", "Al": "10 Ag at 2.74 to 3.03 Å and 2 Al at 2.98 Å [anticuboctahedron]"}, "lowest_mixture_of_other_formulas": [{"formula": "Ag4Al", "space_group": "P2_13", "share_of_atoms": 0.625, "formation_energy_eV_per_atom": -0.062, "structure_is_by_analogy": true}, {"formula": "Ag2Al", "space_group": "P-62m", "share_of_atoms": 0.375, "formation_energy_eV_per_atom": -0.055, "structure_is_by_analogy": true}], "energy_above_that_mixture_meV_per_atom": 20}, "measured": ["Measured on Ag3Al (Mn type (cP20), P4332): density 8.7 g/cm³."], "structure": {"cell": {"a": 2.983, "b": 9.286, "c": 4.818}, "sites": [["Ag", "2a", 0, 0, 0], ["Ag", "4d", 0, 0.2389, 0.3881], ["Al", "2b", 0, 0.5, 0.0102]], "relaxed_in": "r²SCAN", "before_relaxation": {"source": "a calculated one from the Alexandria database", "space_group": "Imm2", "cell": {"a": 3.064, "b": 9.327, "c": 4.823}, "sites": [["Ag", "2a", 0, 0, 0], ["Ag", "4d", 0, 0.2373, 0.4004], ["Al", "2b", 0, 0.5, 0.0108]]}}, "notes_on_the_results": {"notes": ["The crystal lies 25 meV per atom above another structure of this formula, one from the Materials Project in space group R3. That structure has a formation energy of −0.064 eV per atom and 16.8 Å³ per atom, and is listed with 20 atoms in its primitive cell. On its own mesh of k-points, that structure's gap is zero in r²SCAN.", "No lower state came from starting with parallel spins."]}, "run_times": {"relaxation_and_ground_state": ["The learned potential PET-MAD, first guess at the structure, which DFT may not use (4 atoms): 11 s on 4 vCPUs (AMD EPYC).", "r²SCAN single point, 4 runs (4 atoms): from 12 s (135 k-points, spin-polarised) to 20 s (480 k-points, spin-polarised, light settings) on 4 vCPUs (Intel Xeon), summing to 61 s.", "r²SCAN relaxation (4 atoms, 648 k-points, 7 steps): 34 s on 4 vCPUs (Intel Xeon).", "r²SCAN relaxation (4 atoms, 3,456 k-points, 8 steps): 30 s on 16 vCPUs (AMD EPYC).", "r²SCAN single point with band energies (4 atoms, 648 k-points, bands at 478 k-points): 29 s on 4 vCPUs (Intel Xeon).", "Together these used 17 vCPU-minutes."]}}